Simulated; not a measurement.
{"property": "capture of carriers at a defect's level", "host": "silicon", "formula": "Si", "space_group": "Fd-3m", "defect": "Se on a site of Si next to an interstitial Ni", "symbol": "Se_Si–Ni_i", "level": "(+2/+1)", "series": ["Capture at the levels of Se_Si–Ni_i in silicon", "Capture at the (+2/+1) level of Se_Si in silicon, alone and with a neighbouring defect", "Capture at the (+2/+1) level of Ni_i in silicon, alone and with a neighbouring defect"], "method": "Every value is calculated by DFT, and not measured, in our plane-wave PAW DFT code. Each is under its method's name: the screened hybrid HSE06; DD-r²SCAN, which is r²SCAN with a share of 1/ε∞ = 0.089 of unscreened exact exchange; the middle-range hybrid HISS; or plain r²SCAN, whose gap is too narrow. The cell has 216 sites, on r²SCAN's lattice, with a shifted 2×2×2 k-mesh and smooth cutoffs centred on 360 eV (HSE06 and HISS) and 480 eV (DD-r²SCAN and r²SCAN). Each charge's start came from a search of many sites, shapes and spins in r²SCAN and HSE06, on an earlier build. HSE06 relaxed those starts. To find two states that a downhill path joins, one charge's structure is then given the other charge and relaxed. Each method relaxed both states at those spins, and followed each along the line through the minima, with closed shells kept unpolarised. Lower electronic states were searched for at both minima's structures, and not at the other points. The points take a looser SCF tolerance than the default, which moved a test's energy by under 0.2 meV. Where the carrier leaves its orbital on the defect, the difference of the two curves is extended as a straight line. Levels have Kumagai and Oba's correction (Phys. Rev. B 89, 195205), and count from that method's own band edges. Cross-sections follow Alkauskas, Yan and Van de Walle (Phys. Rev. B 90, 075202), on each method's anharmonic curves. All take HSE06's electron–phonon coupling with the bands within 26 meV of the edge, uncorrected for the cell's charge, and a point charge's Sommerfeld factor at HSE06's harmonic mean mass. That analysis is by our own code. There is no spin–orbit coupling, dispersion term, vibrational entropy or narrowing of the gap by vibrations.", "lab_check": {"result": "This kind missed most of the marks that were set before it was compared with measurements. Only its levels passed. The figures are HSE06's, mostly for Si, Ge and GaN, and no gate oxide or silicon nitride was checked.", "levels": "Passed in HSE06 and DD-r²SCAN, and missed in the other two. 55 of 57 were found, and missed by 0.13 eV on average (10% of the gap), and by up to 0.67. DD-r²SCAN's missed by 0.13, HISS's by 0.18 and r²SCAN's by 0.28. Differences within a host missed by 0.14 eV, which is 90% of their mean size, though those over 0.2 eV had the right sign in 93% of pairs. The only three in oxides (Ga₂O₃ and ZnO) were all about 0.4 eV too shallow (34 to 71% of their depth). HSE06's gaps of GaN and AlN are 8% too narrow, and the other hybrids' 5 to 16% too wide. Oxides' gaps may be further off.", "relaxation_energies": "Missed. 20 were too large by 0.17 eV on average (53% of the measured mean), as an offset and not a factor, and the other hybrids' were larger still. In GaN about 0.07 eV of that comes from how the measured ones are defined. Changes within a host were good to 28%, and those over 0.1 eV had the right sign in 96% of pairs. Ten phonon energies were 37% too low, largely as they leave out the ions beyond the cell.", "light": "Missed. All 16 energies were too low, by 0.45 eV on average (17%; DD-r²SCAN's missed by 12% and HISS's by 11%) and by up to 1.3 in ZnO, though changes over 0.2 eV within a host all had the right sign. Ten widths in GaN were within 11% on average, but their order was unreliable.", "cross_sections": "Missed badly. 30 of 44 got a value. The 16 that release under three times their relaxation energy were off by a median factor of 10, and by up to 10⁵. The other 14 were off by a median factor of about 6,000, and by up to 10¹⁰ or more, nearly all too low, as were all 7 at attractive centres.", "barriers": "Missed. The cross-sections' own had a value for only 11, which missed by 0.02 eV on average, or as much as their size. Of the 16 classical barriers on the curves, 8 were under 0.1 eV, and the rest were 0.12 to 2.3 eV. So a high barrier or a small cross-section here doesn't show that the real capture is slow."}, "known_error": "A random sample, of 69 levels of 25 defects, was repeated in HSE06 in a cell about twice as large, at one k-point. In gaps over 2 eV the levels moved by 0.3% of the gap on average, the relaxation energies by 1.5% of their mean and the barriers by 5% of theirs. In narrower gaps those were 1.3%, 7% and 27%, the last mostly in a few cases. Cross-sections typically moved under twofold, but at worst by over 10⁵ (in Ge). By the later, fuller set of those repeats, about one in nine distances between the minima, and one in seven Huang–Rhys factors, moved by 10% or more. Searching 26 crossings in all coordinates changed their barriers by about 20% of their mean, and lowered 5 by over 0.1 eV. In a small cell, VASP's HSE06 repeated 172 sums of the two relaxation energies to 0.3% of their mean in the wider gaps, and to 0.5% in the narrower. In one more it ended in another electronic state, and was 55% higher. A barrier that rests on an extended curve is rough. Searching 61 defects again, with three times the random moves, found a lower state at 7 of their 183 stable charges (4%).", "definitions": "Q is the mass-weighted distance along the straight line from the higher charge's minimum (x = 0) to the lower's (x = 1). A charge's relaxation energy is its energy at the other's structure above its own minimum. Its phonon energy is from the cell's curvature along Q about that minimum, and its Huang–Rhys factor counts the phonons in its relaxation. A barrier on the curves is the least classical energy at which the two states meet, with the carrier at its band's edge. Tunnelling or a crossing off the line can make a real activation energy far lower, and a repulsive centre's field adds to it. Marcus's is (released − λ)²/4λ, for the mean relaxation energy λ, where the two are within twofold. A capture is inverted if it releases more than the final charge's relaxation energy. Light's energies are vertical ones, between the level and that band's edge. They're given where they lie in the gap and both charges keep the carrier on the defect, and don't show that it glows. A width is at half height, for a Gaussian. It takes one vibration along the line for all those in the cell, and so is narrower than they would give wherever soft and stiff ones both take part. A cross-section is for direct capture by many phonons alone, into one final structure, and is the coefficient over √(3kT/m), with the density-of-states mass. It leaves out capture through excited or hydrogen-like states, other vibrations, Auger capture and light, so a real one can be far larger. The carrier is taken to be in its band, though many oxides trap holes by themselves. A host's atom between the sites, with an empty site beside it, has sometimes just swung aside by about 1 Å, with its bonds whole. A small v is a vacancy.", "notes_with_values_in_HSE06_unless_they_name_another_method": ["Some of these results are doubtful; see the notes after them."], "band_gap_eV": {"HSE06": 1.14, "DD-r²SCAN": 1.15, "HISS": 1.42, "r²SCAN": 0.77}, "level_above_valence_band_eV": {"HSE06": 0.48, "DD-r²SCAN": 0.39, "HISS": 0.74, "r²SCAN": 0.13}, "distance_between_the_minima_u½Å": {"HSE06": 1.24, "DD-r²SCAN": 1.23, "HISS": 1.26, "r²SCAN": 1.09}, "longest_move_of_an_atom_Å": {"HSE06": 0.14, "DD-r²SCAN": 0.14, "HISS": 0.14, "r²SCAN": 0.12}, "states": [{"charge": 2, "net_spin_μB": 0, "structure_in_HSE06": "One Ni lies between the sites, with 1 Se at 2.30 Å and 5 Si at 2.30 to 2.44 Å. One Se lies on a 4-fold site of Si, with 1 Ni at 2.30 Å and 4 Si at 2.44 to 2.67 Å. Those two atoms are 2.30 Å apart.", "relaxation_energy_eV": {"HSE06": 0.06, "DD-r²SCAN": 0.06, "HISS": 0.07, "r²SCAN": 0.05}, "phonon_energy_meV": {"HSE06": 19, "DD-r²SCAN": 19, "HISS": 21, "r²SCAN": 19}, "Huang_Rhys_factor": {"HSE06": 3.0, "DD-r²SCAN": 3.0, "HISS": 3.3, "r²SCAN": 2.4}}, {"charge": 1, "net_spin_μB": 1, "structure_in_HSE06": "One Ni lies between the sites, with 5 Si at 2.31 to 2.41 Å and 1 Se at 2.43 Å. One Se lies on a 4-fold site of Si, with 1 Ni at 2.43 Å and 4 Si at 2.46 to 2.66 Å. Those two atoms are 2.43 Å apart.", "relaxation_energy_eV": {"HSE06": 0.05, "DD-r²SCAN": 0.05, "HISS": 0.06, "r²SCAN": 0.04}, "phonon_energy_meV": {"HSE06": 16, "DD-r²SCAN": 16, "HISS": 16, "r²SCAN": 17}, "Huang_Rhys_factor": {"HSE06": 3.3, "DD-r²SCAN": 3.2, "HISS": 3.5, "r²SCAN": 2.6}}], "electron_capture": {"reaction": "Se_Si–Ni_i(+2) + e⁻ → Se_Si–Ni_i(+1)", "centre": "attractive", "energy_released_eV": {"HSE06": 0.67, "DD-r²SCAN": 0.76, "HISS": 0.68, "r²SCAN": 0.64}, "barrier_rests_on_an_extended_curve_in": "HSE06 and r²SCAN", "barrier_on_the_curves_eV": {"HSE06": "over 2.5", "DD-r²SCAN": "over 2.5", "HISS": "over 2.5", "r²SCAN": "over 2.5"}, "Marcus's_barrier_eV": {"HSE06": 1.73, "DD-r²SCAN": 2.27, "HISS": 1.55, "r²SCAN": 1.96}, "emitted_light_eV": {"HSE06": 0.61, "DD-r²SCAN": 0.71, "HISS": 0.62, "r²SCAN": 0.6}, "its_width_at_0_K_eV": {"HSE06": 0.07, "DD-r²SCAN": 0.07, "HISS": 0.07, "r²SCAN": 0.07}, "absorbed_light_that_frees_the_carrier_eV": {"HSE06": 0.72, "DD-r²SCAN": 0.82, "HISS": 0.75, "r²SCAN": 0.69}, "doubts_on_the_cross_section": "In HSE06 the capture releases over three times its relaxation energy, where one vibration gives far too little, and other routes usually take over. An attractive centre often captures much faster through its hydrogen-like states.", "direct_multiphonon_cross_section_at_300_K_cm²": {"HSE06": "under 1e-24", "DD-r²SCAN": "under 1e-24", "HISS": "under 1e-24", "r²SCAN": "under 1e-24"}, "in_HSE06": {"coupling_eV_per_u½Å": 0.024, "coupling_taken_at": "Se_Si–Ni_i(+1)", "Sommerfeld_factor_at_300_K": 15.0}}, "hole_capture": {"reaction": "Se_Si–Ni_i(+1) + h⁺ → Se_Si–Ni_i(+2)", "centre": "repulsive", "energy_released_eV": {"HSE06": 0.48, "DD-r²SCAN": 0.39, "HISS": 0.74, "r²SCAN": 0.13}, "barrier_on_the_curves_eV": {"HSE06": "not found, as the level stops moving", "DD-r²SCAN": 2.3, "HISS": "over 2.5", "r²SCAN": 0.04}, "Marcus's_barrier_eV": {"HSE06": 0.82, "DD-r²SCAN": 0.5, "HISS": 1.86, "r²SCAN": 0.04}, "emitted_light_eV": {"HSE06": 0.42, "DD-r²SCAN": 0.33, "HISS": 0.67, "r²SCAN": 0.09}, "its_width_at_0_K_eV": {"HSE06": 0.07, "DD-r²SCAN": 0.07, "HISS": 0.08, "r²SCAN": 0.07}, "absorbed_light_that_frees_the_carrier_eV": {"HSE06": 0.53, "DD-r²SCAN": 0.44, "HISS": 0.8, "r²SCAN": 0.18}, "direct_multiphonon_cross_section_at_300_K_cm²": {"DD-r²SCAN": 1.5e-24, "HISS": "under 1e-24", "r²SCAN": 6.1e-17}, "in_HSE06": {"coupling_eV_per_u½Å": 0.0078, "coupling_taken_at": "Se_Si–Ni_i(+2)", "Sommerfeld_factor_at_300_K": 0.042}}, "agreement_between_methods": {"the_level_lies": {"in the gap's lower half": "HSE06, DD-r²SCAN and r²SCAN", "in the gap's upper half": "HISS"}, "the_lower_barrier_on_the_curves_is": {"the hole's": "DD-r²SCAN and r²SCAN", "neither, within 0.05 eV or both too high": "HISS"}, "the_electron's_capture_is": {"inverted": "HSE06, DD-r²SCAN, HISS and r²SCAN"}, "the_hole's_capture_is": {"inverted": "HSE06, DD-r²SCAN, HISS and r²SCAN"}, "range_of_λ_among_the_hybrids_as_percent_of_its_mean": 14}, "atoms_in_HSE06": {"orbital_that_takes_the_carrier": "By Löwdin's projections at x = 0.5 and one k-point, which can make like atoms differ, it has 15% on Si7 (mostly p), 10% on Si6 (mostly p), 10% on Se1 (mostly s), 10% on Si1 (mostly p), 8% on Si2 (mostly p) and 6% on Ni1 (mostly s), and 11% on the half of the atoms that is furthest from the defect.", "bonds_and_near_distances_that_change_most_Å_from_+2_to_+1": ["Ni1–Se1 2.304 → 2.433", "Si3–Ni1 2.422 → 2.331", "Si7–Se1 2.478 → 2.506", "Si4–Ni1 2.436 → 2.409", "Si5–Ni1 2.436 → 2.409", "Si8–Si7 2.350 → 2.332"], "columns": "atom | place at x = 0, in Å from the defect's middle | move to x = 1, in Å | moments at x = 0 and 1, in μB", "nearest_atoms": ["Se1 | -0.25 -1.10 0.25 | -0.01 0.01 0.01 | 0.00 0.07", "Ni1 | 0.25 1.10 -0.25 | -0.01 0.14 0.01 | 0.00 0.06", "Si1 | 1.24 0.53 1.75 | -0.01 0.02 -0.02 | 0.00 0.08", "Si2 | -1.75 0.53 -1.24 | 0.02 0.01 0.01 | 0.00 0.07", "Si3 | 1.11 3.19 -1.11 | 0.01 0.01 -0.01 | 0.00 0.01", "Si4 | 2.53 1.80 0.22 | 0.00 0.01 -0.01 | 0.00 0.01", "Si5 | -0.22 1.80 -2.53 | 0.01 0.01 0.00 | 0.00 0.01", "Si6 | 1.20 -2.44 -1.20 | 0.00 -0.01 0.00 | 0.00 0.08", "Si7 | -1.73 -2.42 1.73 | -0.01 -0.04 0.01 | 0.00 0.12", "Si8 | -3.00 -3.70 0.23 | -0.01 -0.01 0.01 | 0.00 0.02", "Si9 | 2.50 -1.00 2.99 | -0.02 0.01 -0.01 | 0.00 0.01"]}, "curves_in_HSE06": {"columns": "x | Q in u½Å | the cell's energy in eV above its own minimum, of Se_Si–Ni_i(+2) | of Se_Si–Ni_i(+1). Brackets mark a point that the curve leaves out, as one charge's electrons are changing their state there or before it, and a dash one that wasn't obtained.", "points": ["-4.17 | -5.19 | 2.669 | (3.022)", "-3.36 | -4.18 | 1.461 | 1.786", "-2.48 | -3.09 | 0.668 | 0.945", "-1.49 | -1.85 | 0.198 | 0.399", "0.00 | 0.00 | 0.000 | 0.051", "0.25 | 0.31 | 0.004 | 0.028", "0.50 | 0.62 | 0.015 | 0.012", "0.75 | 0.93 | 0.033 | 0.003", "1.00 | 1.24 | 0.057 | 0.000", "2.72 | 3.39 | 0.339 | 0.127", "4.75 | 5.92 | 0.925 | 0.609", "6.65 | 8.28 | 1.766 | 1.405", "8.63 | 10.75 | 3.050 | 2.642"]}, "host_crystal": {"primitive_cell_Å": ["0.0000 2.7221 -2.7221", "-2.7221 -2.7221 0.0000", "0.0000 2.7221 2.7221"], "supercell_matrix": [[-3, -6, -3], [-3, 0, 3], [-3, 0, -3]], "nearest_image_Å": 16.3, "means_over_directions_in_HSE06": {"optical_permittivity": 11.22, "static_permittivity": 11.2}, "masses_of_one_band_and_valley_in_HSE06": {"electron": {"density_of_states": 0.32, "harmonic_mean": 0.26}, "hole": {"density_of_states": 0.57, "harmonic_mean": 0.22}}}, "notes_on_the_results": {"notes_with_values_in_HSE06_unless_they_name_another_method": ["In HSE06 the level stops moving along the line before it reaches the valence band. An excited state, which an extended curve may follow, or other motions could still take it there, so this doesn't show that holes are captured slowly."]}, "run_times": ["HSE06 relaxation and search for lower electronic states in our DFT code, 3 runs (217 atoms): 37 to 46 s each on one H100.", "HSE06 in our DFT code: both charges' relaxations, the points of both curves, and the searches for lower electronic states (217 atoms): 381 s on one H100.", "HSE06 relaxation of the perfect supercell, and band edges in the primitive cell, in our DFT code (216 atoms): 15 s on one H200.", "HSE06 electron–phonon couplings with the band edges in our DFT code (217 atoms): 316 s on one H100.", "DD-r²SCAN in our DFT code: both charges' relaxations, the points of both curves, and the searches for lower electronic states (217 atoms): 792 s on one H100.", "DD-r²SCAN relaxation of the perfect supercell, and band edges in the primitive cell, in our DFT code (216 atoms): 21 s on one H100.", "HISS in our DFT code: both charges' relaxations, the points of both curves, and the searches for lower electronic states (217 atoms): 474 s on one H100.", "HISS relaxation of the perfect supercell, and band edges in the primitive cell, in our DFT code (216 atoms): 27 s on one H200.", "r²SCAN in our DFT code: both charges' relaxations, the points of both curves, and the searches for lower electronic states (217 atoms): 4,553 s on 32 vCPUs (AMD EPYC 9755).", "r²SCAN relaxation of the perfect supercell, and band edges in the primitive cell, in our DFT code (216 atoms): 62 s on 32 vCPUs (AMD EPYC)."]}